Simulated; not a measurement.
{"formula": "ScMg3Zn8", "space_group": "R3m", "property": "Bader charges", "method": {"name": "r²SCAN, with Bader's analysis of the density", "program": "our DFT code", "known_error": "In our tests on over 100 crystals, our DFT code's and VASP's mean charges of an element differed by 0.01 e in the median, and by about 0.3 e at most, in perchlorates, where our DFT code's match a calculation with all the electrons."}, "notes": ["A Bader charge is not an oxidation state: in a salt it's usually smaller, and in an alloy it also counts how the atoms share the space.", "Our own script averages the atoms' charges, and gives any maximum of the density on a bond between two like atoms of a non-metal or metalloid to those atoms.", "Electrons between the atoms, as in an electride, count as an atom's unless the density has a maximum there."], "structure": {"cell": {"a": 5.157, "c": 25.304}, "sites": [["Sc", "3a", 0, 0, 0], ["Mg", "3a", 0, 0, 0.1243], ["Mg", "3a", 0, 0, 0.4986], ["Mg", "3a", 0, 0, 0.6236], ["Zn", "3a", 0, 0, 0.312], ["Zn", "3a", 0, 0, 0.8123], ["Zn", "9b", 0.1664, 0.8336, 0.3953], ["Zn", "9b", 0.1659, 0.8341, 0.8953]], "relaxed_in": "r²SCAN", "starting_structure": "a calculated one from the Alexandria database"}, "values": {"mean_charges_e": {"Sc": 1.43, "Mg": 1.55, "Zn": -0.76}, "mean_basin_volumes_Å3": {"Sc": 12.6, "Mg": 6.7, "Zn": 20.2}}, "ground_state": {"method": "r²SCAN", "program": "our DFT code", "energy_above_hull_meV_per_atom": 16, "magnetic_order": "none"}, "notes_on_the_results": {"notes": ["The remaining notes are on the crystal's structure and ground state.", "The crystal lies 16 meV per atom above another structure of this formula, one from the Materials Project in space group P3m1."]}, "run_times": {"this_property": ["Our DFT code, r²SCAN single point with Bader charges (12 atoms, 500 k-points): 77 s on 4 vCPUs (Intel Xeon)."]}}